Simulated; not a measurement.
{"formula": "Y6In2ON", "space_group": "Fm-3m", "property": "relaxed structure and formation energy", "method": {"name": "r²SCAN", "program": "dft", "known_error": "On compounds other than oxides and halides in our tests, it missed measured formation enthalpies by 0.06 eV per atom and volumes by 1.6% on average. Its competing phases and elements may have used one too. Put on one zero, their energies agreed within 0.13 meV per atom in nine of ten, but about one magnetic run in fifty ended in another state."}, "notes": ["A learned potential took the relaxation's first steps, and DFT finished it. No distortion of lower symmetry was looked for, except any that an order of spins or orbitals brings, so the crystal may be unstable against one.", "The hull is built from a list of measured and predicted phases of these elements, in the same method. Most of those were relaxed by a learned potential and then loosely by DFT, which in a few left the potential's cell as it was.", "In our tests the cohesive energies of 22 transition metals missed by 0.4 eV per atom on average, and a compound carries its elements' errors in proportion.", "The states at the Fermi level are averaged over about 0.1 eV.", "Our list of phases has no other structure of this formula, so none was compared."], "values": {"formation_energy_eV_per_atom": -1.389, "energy_above_hull_meV_per_atom": 0, "cohesive_energy_eV_per_atom": 5.1, "band_gap_eV": 0.0, "states_at_fermi_level_per_eV_per_atom": 0.46, "unenhanced_sommerfeld_coefficient_mJ_per_K2_per_mol_of_atoms": 1.09, "density_g_per_cm3": 5.99, "volume_Å3_per_atom": 21.97, "magnetic_order": "none", "dimensions_of_bonding": 3, "is_polar": false, "nearest_neighbours_Å": {"Y–N": 2.37, "Y–O": 2.42, "Y–In": 3.39}, "neighbours": {"Y": "1 N at 2.37 Å, 1 O at 2.42 Å (N–Y–O 180°), 8 Y (4 at 3.36 and 4 at 3.42 Å) and 4 In at 3.39 Å", "In": "12 Y at 3.39 Å [cuboctahedron]", "O": "6 Y at 2.42 Å [OY₆ octahedron]", "N": "6 Y at 2.37 Å [NY₆ octahedron]"}, "lowest_mixture_of_other_formulas": [{"formula": "Y3InN", "space_group": "Pm-3m", "share_of_atoms": 0.5, "formation_energy_eV_per_atom": -1.178, "structure_is_by_analogy": true}, {"formula": "Y2In", "space_group": "P6_3/mmc", "share_of_atoms": 0.3, "formation_energy_eV_per_atom": -0.495, "structure_is_from": "the Materials Project"}, {"formula": "Y2O3", "space_group": "Ia-3", "share_of_atoms": 0.167, "formation_energy_eV_per_atom": -3.871, "structure_is_from": "the Materials Project"}, {"formula": "Y", "share_of_atoms": 0.033}], "energy_above_that_mixture_meV_per_atom": -6}, "structure": {"cell": {"a": 9.579}, "sites": [["Y", "24e", 0.2523, 0, 0], ["In", "8c", 0.25, 0.25, 0.25], ["O", "4a", 0, 0, 0], ["N", "4b", 0.5, 0.5, 0.5]], "relaxed_in": "r²SCAN", "before_relaxation": {"source": "a calculated one from the Alexandria database", "space_group": "Fm-3m", "cell": {"a": 9.627}, "sites": [["Y", "24e", 0.2525, 0, 0], ["In", "8c", 0.25, 0.25, 0.25], ["O", "4a", 0, 0, 0], ["N", "4b", 0.5, 0.5, 0.5]]}}, "notes_on_the_results": {"notes": ["The formation energy is relative to hcp Y (ferromagnetic in r²SCAN, unlike the real metal; the moments lower it by about 40 meV per atom), tetragonal In, O₂ molecules and N₂ molecules.", "The relaxed crystal is itself among the listed phases, one from Alexandria.", "No lower state came from starting with parallel spins. The first, coarse run had moments, which died in the relaxation."]}, "run_times": {"relaxation_and_ground_state": ["The learned potential PET-MAD, first guess at the structure, which DFT may not use (10 atoms): 15 s on 4 vCPUs (AMD EPYC).", "r²SCAN single point, 5 runs (10 atoms): from 7 s (6×6×6 k-mesh, light settings) to 13 s (6×6×6 k-mesh, spin-polarised, light settings) on 4 vCPUs (AMD EPYC), summing to 45 s.", "r²SCAN relaxation (10 atoms, 6×6×6 k-mesh, spin-polarised, 5 steps): 13 s on 16 vCPUs (AMD EPYC).", "r²SCAN single point with band energies (10 atoms, 6×6×6 k-mesh, bands at 45 k-points): 17 s on 4 vCPUs (AMD EPYC).", "Together these used 8.6 vCPU-minutes."]}}